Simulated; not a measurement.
{"formula": "Sr3Mg2In", "space_group": "P-3m1", "property": "surface energy and work function", "of": {"face": "(1 1 -2 0)", "termination": "Sr3Mg2In, with Sr3Mg2In at 2.92 Å beneath it as cut"}, "method": {"name": "r²SCAN on a slab", "program": "dft", "known_error": "In our r²SCAN tests, work functions were 0.2 eV too low on average and up to 0.7 (37 faces of 16 crystals), and five elements' mean surface energies within 21% of measurement; compounds' are untested."}, "notes": ["The surface stress is rough: in our test on one face of a metal, it went from 0.8 to 1.9 N/m with the mesh and the thickness.", "The slab is bare and stoichiometric. A learned potential (PET-OMat) chose its cut and starting positions, from which r²SCAN relaxed it. A reconstruction may have been missed, and no other thickness was tried."], "values": {"surface_energy_J_per_m2": 0.54, "work_function_eV": 2.86, "tensile_surface_stress_averaged_over_directions_N_per_m": 0.6, "outer_atoms_move_out_from_slab_middle_A": {"Sr": {"least": 0.13, "greatest": 0.3}, "Mg": {"least": -0.43, "greatest": -0.12}, "In": -0.31}}, "structure": {"cell": {"a": 5.836, "c": 14.35}, "sites": [["Sr", "2c", 0, 0, 0.2441], ["Sr", "2d", "1/3", "2/3", 0.0829], ["Sr", "2d", "1/3", "2/3", 0.5893], ["Mg", "1a", 0, 0, 0], ["Mg", "1b", 0, 0, 0.5], ["Mg", "2d", "1/3", "2/3", 0.3356], ["In", "2d", "1/3", "2/3", 0.8341]], "relaxed_in": "r²SCAN", "starting_structure": "a calculated one from the Alexandria database", "slab": {"atoms": 48, "thickness_A": 11.7, "surface_cell": {"a": 10.11, "b": 14.35, "gamma": 90.0}}}, "ground_state": {"method": "r²SCAN", "program": "dft", "energy_above_hull_meV_per_atom": 46, "magnetic_order": "none"}, "notes_on_the_results": {"notes": ["The cut breaks 11.0 Sr–Mg (3.54 to 3.62 Å), 6.9 Sr–Sr (4.09 to 4.13 Å) and 5.5 Sr–In (3.55 to 3.57 Å) bonds per nm², for the two new faces together."]}, "run_times": {"this_property": ["The learned potential PET-OMat, first guess at the structure, which DFT may not use (12 atoms): 7 s on 4 vCPUs (Intel Xeon).", "The learned potential PET-OMat, screening and relaxations of candidate slabs, 3 runs (at most 112 atoms): from 26 s (1 face) to 5.1 min (15 faces) on 16 vCPUs (Intel Xeon), summing to 6.2 min.", "r²SCAN relaxation in a fixed cell, 4 runs (cell with vacuum): from 10 s (12 atoms, 49 k-points, 4 steps) to 2.4 min (48 atoms, 12 k-points, 6 steps) on 16 vCPUs, summing to 4.6 min.", "r²SCAN single point, 7 runs: from 13 s (12 atoms, 500 k-points) to 84 s (48 atoms, 24 k-points, cell with vacuum) on 16 vCPUs, summing to 4.2 min.", "r²SCAN single point (12 atoms, 100 k-points, cell with vacuum): 39 s on 4 vCPUs (Intel Xeon).", "Together these used 4.1 vCPU-hours.", "These runs were for 4 cuts of its faces together."]}}